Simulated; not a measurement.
{"formula": "LiYbGaF6", "space_group": "P-31c", "property": "electric field gradients and quadrupole couplings", "method": {"name": "r²SCAN", "program": "dft", "known_error": "In our tests on 74 crystals, 83 quadrupole couplings of various elements lay typically 10% from the measured ones, and within 25% four times in five, though small ones can be far off."}, "notes": ["The gradients are for atoms at rest. Vzz is the tensor's principal value of largest size. A coupling is the size of eQVzz/h, for the isotope's tabulated quadrupole moment Q (Stone, IAEA, INDC(NDS)-0833, 2021).", "Spin–orbit coupling is left out, which can move the gradients at and beside Yb. In our tests it moved some heavy elements' by next to nothing, and Bi's in Bi₂Se₃ by over half.", "The remaining notes are on the crystal's structure and ground state.", "r²SCAN binds trivalent Yb too weakly, by about 0.6 eV for each Yb atom beyond its usual error, and divalent YbCl₂ by 0.4, in our tests against measurement."], "caution": "Some of these results are doubtful; see the notes after them.", "structure": {"cell": {"a": 5.1, "c": 9.942}, "sites": [["Li", "2c", "1/3", "2/3", 0.25], ["Yb", "2b", 0, 0, 0], ["Ga", "2d", "2/3", "1/3", 0.25], ["F", "12i", 0.0163, 0.3692, 0.642]], "relaxed_in": "r²SCAN", "starting_structure": "a guess, made by putting other elements into another crystal's structure, and relaxing or resizing it with learned potentials"}, "values": {"sites": {"Li": {"Vzz_1e21_V_per_m2": -0.02}, "Yb": {"Vzz_1e21_V_per_m2": null}, "Ga": {"Vzz_1e21_V_per_m2": 0.53, "asymmetry": 0.0, "Vzz_axis": "along c", "isotope": "69Ga", "quadrupole_coupling_size_MHz": 2.21, "highest_NQR_line_MHz": 1.1}, "F": {"Vzz_1e21_V_per_m2": 8.19, "asymmetry": 0.35}}}, "ground_state": {"method": "r²SCAN", "program": "dft", "energy_above_hull_meV_per_atom": 55, "magnetic_order": "none"}, "notes_on_the_results": {"notes": ["In 10²¹ V/m², Vzz comes out as −5.91 (asymmetry 0.00) at Yb. That isn't given as a value, since the f shell may be partly filled, and this calculation can't be relied on for which of its orbitals are filled.", "By Löwdin's projections, Ga's p orbital along the axis of Vzz holds 0.35 electrons, and the two across it 0.37 each on average. These counts move charge from anions to cations, so they compare only between sites with like neighbours, and to about 0.03 electron. In our tests an imbalance of under 0.2 electron followed the gradient poorly.", "At Li and F, a coarser mesh of k-points may change the gradient by up to a quarter, or by 0.04 × 10²¹ V/m² where it is small.", "At Li the asymmetry comes out as 0.00, and 7Li's coupling and highest NQR line as 0.021 and 0.011 MHz. Only Vzz is given as a value, and it shows only that the gradient is near zero, since in a metal so small a one may be mostly the k-mesh's noise.", "The remaining notes are on the crystal's structure and ground state.", "r²SCAN puts ytterbium's filled 4f states too high, which often closes a gap. In that functional the crystal's electrons nearly fill whole bands, so the real one may well be a semiconductor.", "Spin–orbit coupling takes the ground state's density of states at the Fermi level from 0.34 to 0.00 per eV per atom."]}, "run_times": {"this_property": ["r²SCAN single point with electric field gradients, 2 runs (18 atoms): 8 s (500 k-points) and 12 s (1,183 k-points) on 16 vCPUs (AMD EPYC).", "r²SCAN single point (18 atoms, 500 k-points): 8 s on 16 vCPUs (AMD EPYC).", "Together these used 7.5 vCPU-minutes."]}}